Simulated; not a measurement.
{"property": "binding of a point defect to a dislocation", "host": "Si", "host_structure": "diamond-cubic", "dislocation": "Frank partial of interstitial type", "burgers_vector": "1/3⟨111⟩, 3.14 Å long", "line": "⟨110⟩", "fault_plane": "{111}", "form": "5/7 ring, with every atom fourfold (rings as seen along the line)", "defect": "Al in place of Si", "series": ["Substitutes for Si, and its vacancy, at the Frank partial of interstitial type in Si, by defect", "Al in place of Si at the dislocations of Si, by dislocation", "Substitutional Al at the Frank partial of interstitial type in diamond-cubic elements, by host"], "definition": "The defect's energy in the perfect crystal less that at its best place found at the core, each over the same cell without it, so that a positive value means attraction. The defect is defined by the atoms added and removed, and may take any shape. The main value has the Fermi level at the middle of each method's own gap, and on each side the charge that HSE06 makes stable there, among those found. The cores' own bands keep their filling.", "cell": "A periodic cell of 624 atoms, 15.4 Å long along the line, has two straight dislocations of opposite sign, joined by a ribbon of extrinsic stacking fault. Each lies 19 Å from the nearest other, and the cell was strained to cancel its mean stress, except along the line. One dislocation takes the defect.", "method": "Plane-wave PAW DFT in our DFT code, at 0 K, with no vibrations or spin–orbit coupling. Every run has a cutoff of 330 eV (the middle of its fade, and below the program's default for many elements) and Gaussian smearing of 0.01 eV. r²SCAN relaxed the structures, at its own lattice. The values in HSE06 and a dielectric-dependent r²SCAN hybrid (8.5% exact exchange, which is 1/ε∞ in r²SCAN) are single points on those. Each supercell's energy follows our DFT code's search for lower electronic states, magnetic ones included. The reference is a perfect supercell of 576 atoms with the same length along the line. Forces are under 0.02 eV/Å, at the k-point (¼, ¼, ¼). Charged cells have Kumagai and Oba's correction, with r²SCAN's static permittivity (a mean of 11.7), and the two cells are aligned by the potential at the atoms farthest from the cores. A charge counts only where our own test finds its carriers bound to the defect, and not spread through the cell or along a core. A carrier that only a hybrid's own relaxation would trap is missed.", "search": "At the core the learned potential PET-MAD made 66 relaxations, from unlike sites and from random leaps. At each charge of the main search another learned potential relaxed 46 starts. DFT relaxed 15 structures: the lowest of those and some sites picked for their strain or bonding, and at other charges its own lowest and some with a bond opened. The perfect crystal was searched likewise, with 3 in DFT.", "known_errors": "This kind of calculation missed its small check against measurements. In Si, r²SCAN binds neutral O 44% and neutral B 90% more strongly than measured, and neutral Au 53% more weakly, though measurements average over sites. A weaker check of sites, mostly against images of nitride alloys, passed with 9 of 10: in eight cases in GaN, AlN and diamond (four from one experiment) r²SCAN puts the solute on the observed side of the core, as its size alone would, and in GaN it picks the dislocation that gathers more Al, but not the one that gathers more Mg. Binding energies in other hosts, and the charge levels, are unchecked. In 15 repeats, a cell with 1.8 times the atoms changed r²SCAN's binding by 0.025 eV (3%) on average, and by up to 0.08 eV (20%) for a charged dopant in GaAs. In 5, a longer line changed it by 0.016 eV (1%) on average. In 29 random cases, two searches from different seeds, one twice as wide and neither with exchanges of atoms, gave main values within 0.05 eV in 25. For a vacancy and an interstitial in SiC they differed by 0.6 and 0.7 eV (19 and 66%). In 6 cases the energy at some charge differed by over 0.1 eV, so the other charges and the levels are less sure. On 67 bindings in 14 semiconductors, r²SCAN in VASP differed by 0.024 eV (2%) on average, and at most by 0.18 eV (43%), for Cu in InP. That leaves out five in which VASP ended in another spin state, and those in which it gave no value. In 58 tests of r²SCAN, PBEsol and RPBE on small cells, these settings gave forces within 0.5% of those at 600 eV with the default cores.", "charge": {"at_the_core": -1, "in_the_perfect_crystal": -1}, "binding_energy_eV": {"r²SCAN": 0.68, "HSE06": 0.69, "dielectric-dependent r²SCAN hybrid": 0.69}, "agreement": "All find attraction. They span 0.01 eV, or 1% of their mean size.", "second_code": {"about": "r²SCAN single points on the same structures and k-points, in VASP at 520 eV with its own PAW files and from the same starting moments, with the charge −1 on both sides.", "binding_eV": {"VASP": 0.68, "our DFT code": 0.68}}, "by_charge": {"+3": {"r²SCAN at the core": "leaves holes in a band", "r²SCAN in the perfect crystal": "not calculated"}, "+1": {"r²SCAN at the core": "4 Si at 2.46–2.62 Å, 0.0 μB", "r²SCAN in the perfect crystal": "leaves holes in a band"}, "0": {"r²SCAN at the core": "4 Si at 2.49–2.53 Å, 1.0 μB", "r²SCAN in the perfect crystal": "leaves holes in a band"}, "−1": {"r²SCAN at the core": "4 Si at 2.44–2.58 Å, 0.0 μB", "r²SCAN in the perfect crystal": "4 Si at 2.41–2.42 Å, 0.0 μB", "binding_eV": {"r²SCAN": 0.68, "HSE06": 0.69}}}, "charge_levels": {"about": "Transitions between the charges that count, in eV above the perfect crystal's valence edge, so with no shallow, hydrogen-like ones. HSE06 has only the charges that r²SCAN makes stable in or near its gap, at the core or in the crystal. The core's are given only within the window in which the clean core stays neutral, as judged by the clean array's bands and by opening a bond to trap two carriers.", "r²SCAN": {"crystal's_gap": 0.77, "in_the_perfect_crystal": "none found", "window": [0.16, 0.42], "at_the_core": {"0/−1": 0.27}, "binding_eV_with_the_Fermi_level_at_the_window's_ends": [0.8, 0.68]}, "HSE06": {"crystal's_gap": 1.15, "in_the_perfect_crystal": "none found", "window": [0.19, 0.8], "at_the_core": {"+1/0": 0.4, "0/−1": 0.46}, "binding_eV_with_the_Fermi_level_at_the_window's_ends": [1.18, 0.69]}}, "by_place": {"about": "r²SCAN's binding at each unlike place that it relaxed, with the charge −1 there and in the perfect crystal.", "columns": ["x from the core's middle (Å)", "y", "the clean site's volume (% over the crystal's)", "nearest atoms", "binding (eV)"], "rows": [[-2.9, -0.1, 4.7, "4 Si at 2.44–2.58 Å", 0.68], [-2.8, 2.4, 10.2, "4 Si at 2.44–2.58 Å", 0.64], [-1.9, -1.2, 5.0, "4 Si at 2.43–2.51 Å", 0.54], [0.1, -0.4, -2.9, "4 Si at 2.39–2.47 Å", 0.2], [8.2, 10.1, 0.0, "4 Si at 2.40–2.43 Å", -0.01, "between the dislocations"], [2.8, 0.8, -11.9, "4 Si at 2.35–2.41 Å", -0.49]]}, "structures_in_r²SCAN": {"about": "Of the main states. Atoms are given in Å from the guest, with z along the line, and at the core y normal to {111}. The crystal's nearest neighbours are 2.36 Å apart. A Löwdin charge depends on its basis, and suits only a comparison of the two places.", "clean_core": {"period_ang": 3.85, "in_7.70_ang_of_line": {"rings_of_3_4_5_or_7_atoms": {"5": 4, "7": 6}, "atoms_without_their_four_usual_neighbours": {}}, "shortest_and_longest_bonds_ang": {"Si–Si": [2.26, 2.54]}, "least_and_greatest_bond_angle_deg": [86, 133]}, "at_the_core": {"ang_from_the_core's_middle": 2.9, "side": "away from the extra half-plane (stretched)", "clean_site's_Voronoi_volume_percent_over_the_crystal's": 4.7, "clean_site's_neighbours": {"Si": 4}, "electron's_potential_energy_at_the_clean_site_over_the_far_atoms'_eV": -0.39, "nearest_atoms": "4 Si at 2.44–2.58 Å", "ang_off_its_site": 0.07, "host_atoms_that_moved_over_0.3_bonds": 0, "Lowdin_charge_e": 0.06, "moment_added_to_the_cell_muB": 0.0, "charge_correction_eV": 0.06, "atoms": ["Al 0.00 0.00 0.00", "Si 0.97 -1.13 -1.93", "Si -2.33 -0.81 -0.18", "Si 1.03 -1.09 2.02", "Si 0.10 2.55 -0.35", "Si 2.98 -0.28 -0.96", "Si -1.09 3.29 1.57", "Si 3.53 0.99 1.04", "Si -0.04 -0.05 3.84", "Si -3.45 0.00 1.71", "Si -0.05 -0.05 -3.87", "Si -2.31 -3.22 -0.28", "Si 1.08 -3.50 1.72", "Si -3.46 0.00 -2.12", "Si -1.10 3.30 -2.26", "Si 3.05 -0.27 2.93"]}, "in_the_perfect_crystal": {"nearest_atoms": "4 Si at 2.41–2.42 Å", "ang_off_its_site": 0.0, "host_atoms_that_moved_over_0.3_bonds": 0, "Lowdin_charge_e": 0.04, "moment_added_to_the_cell_muB": 0.0, "charge_correction_eV": 0.06, "atoms": ["Al 0.00 0.00 0.00", "Si 1.14 -0.81 1.97", "Si 1.14 -0.81 -1.97", "Si -2.28 -0.81 0.00", "Si 0.00 2.42 0.00", "Si 0.01 -0.01 3.86", "Si 0.01 -0.01 -3.86", "Si -2.25 -3.15 0.00", "Si -3.36 -0.01 1.92", "Si 2.22 3.17 0.00", "Si -1.11 3.17 1.92", "Si 1.12 -3.15 1.94", "Si 3.34 -0.01 1.94", "Si 1.12 -3.15 -1.95", "Si -3.36 -0.01 -1.92", "Si 3.34 -0.01 -1.95", "Si -1.11 3.17 -1.92"]}}, "run_times": ["r²SCAN relaxation of the host alone in the dipole's cell, with a search for lower electronic states, in our DFT code (624 atoms): 403 s on 32 vCPUs (AMD EPYC).", "a search of a defect's sites and shapes, with the learned potential PET-MAD, 2 runs (576 to 624 atoms): 158 to 217 s each on 16 vCPUs (AMD EPYC, Intel Xeon).", "r²SCAN relaxation of the defect in the dipole's cell, with a search for lower electronic states, in our DFT code, 14 runs (624 atoms): 547 to 1,993 s each on 32 vCPUs (AMD EPYC, Intel Xeon).", "relaxations with a learned potential, and not DFT, 7 runs (576 to 624 atoms): 3 to 13 s each on one shared H100.", "r²SCAN relaxation of the defect in the dipole's cell, with a search for lower electronic states, in our DFT code (624 atoms): 35 s on one H100.", "r²SCAN relaxation of the host after the guest has left, in the dipole's cell, with a search for lower electronic states, in our DFT code (624 atoms): 31 s on one H100.", "HSE06 single point of the defect in the dipole's cell, with a search for lower electronic states, in our DFT code, 4 runs (624 atoms): 49 to 57 s each on one H200.", "HSE06 single point of the host alone in the dipole's cell, with a search for lower electronic states, in our DFT code (624 atoms): 51 s on one H200.", "r²SCAN relaxation of carriers that the clean core traps, in the dipole's cell, with a search for lower electronic states, in our DFT code, 2 runs (624 atoms): 420 to 443 s each on 32 vCPUs (AMD EPYC).", "dielectric-dependent r²SCAN hybrid single point of the defect in the dipole's cell, with a search for lower electronic states, in our DFT code (624 atoms): 64 s on one H200.", "dielectric-dependent r²SCAN hybrid single point of the host alone in the dipole's cell, with a search for lower electronic states, in our DFT code (624 atoms): 70 s on one H100.", "r²SCAN relaxation of the host alone in the perfect supercell, with a search for lower electronic states, in our DFT code (576 atoms): 321 s on 32 vCPUs (AMD EPYC).", "r²SCAN relaxation of the defect in the perfect supercell, with a search for lower electronic states, in our DFT code, 3 runs (576 atoms): 478 to 1,594 s each on 32 vCPUs (AMD EPYC).", "HSE06 single point of the defect in the perfect supercell, with a search for lower electronic states, in our DFT code (576 atoms): 44 s on one H200.", "HSE06 single point of the host alone in the perfect supercell, with a search for lower electronic states, in our DFT code (576 atoms): 47 s on one H100.", "dielectric-dependent r²SCAN hybrid single point of the defect in the perfect supercell, with a search for lower electronic states, in our DFT code (576 atoms): 55 s on one H200.", "dielectric-dependent r²SCAN hybrid single point of the host alone in the perfect supercell, with a search for lower electronic states, in our DFT code (576 atoms): 56 s on one H200."]}